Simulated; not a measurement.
{"formula": "AlSb", "space_group": "F-43m", "property": "a dopant's or impurity's charge states, levels and formation energy", "of": {"defect": "In on Al's site"}, "series": ["Guests on Al's site in AlSb (F-43m)", "In on Al's site in different crystals"], "results": {"r²SCAN+rVV10": {"method": {"name": "r²SCAN+rVV10 supercell at one k-point, searched from several starting structures in PBEsol, corrected for its size, and set against HSE06's band edges, with the energies of the states that are stable or nearly so from a larger supercell of 128 atoms at four k-points", "program": "VASP 6.6.1 for the supercells and the alignment of the band edges, and our DFT code for the host's permittivities, gap in HSE06 and competing phases, with our own scripts for the search, the relaxations and the size correction", "known_error": "As it's run here, against 16 measured levels of s and p elements on a site (12 in Si or Ge), this method was 0.09 eV off on average, or 7% of the gap (34% at worst), where guessing mid-gap is 31% off. That passed our mark. It gave no value for 2 more. The tests of the method as it's run here weren't blind: the calculation, and our rules for which values count, were refined after results on those cases had been seen, though nothing was fitted to them. Formation energies were checked only for 8 interstitial 3d metals in Si, and were 0.43 eV (16%) from measured ones on average, and mostly too low.", "formation_energies": "They are VASP's, all raised by 0.02 eV, which is our DFT code's difference from it on single points at a charge of 0, each with its own elements. That is because VASP's PAW files here are lighter."}, "values": {"host_band_gap_in_HSE06_eV": 1.76, "stable_charges": [0], "transition_levels": [], "formation_energy_with_fermi_level_at_valence_band_top_eV": {"0": 0.06}, "formation_energy_with_fermi_level_in_mid_gap_eV": 0.06, "growth_for_these_energies": {"favours_the_defect": "most", "chemical_potentials_from_elements_at_0_K_eV": {"In": -0.41, "Al": -0.48}, "in_equilibrium_with": ["solid InSb from the Materials Project"]}}, "bader_charges": {"method": "Bader's partition of r²SCAN+rVV10's density in our DFT code, on VASP's structures and spins, in units of e. They are usually much smaller than formal charges.", "by_the_cell's_charge": {"0": {"guest": 0.52, "atom_that_it_replaces": 1.84, "nearest_neighbours": [{"element": "Sb", "count": 4, "mean_charge": -1.53, "in_the_perfect_crystal": -1.84}]}}}, "second_code": {"method": "Our DFT code repeated the stable states in r²SCAN+rVV10 as single points on VASP's structures and spins, with its own PAW files and its own energies of the elements. It then searched each for a lower electronic state, with the spin free and the atoms held. The structures, the band edges, any change in a larger supercell and any hydrogen-like estimate are taken from the first calculation, so those aren't checked.", "formation_energy_from_the_elements_in_mid_gap": {"VASP_eV": 0.1, "dft_eV": 0.13, "difference_as_percent": 21.9}, "search_by_charge": {"0": "It found no state more than 0.05 eV lower."}}}, "HSE06": {"method": {"name": "HSE06 supercell at one k-point, with the atoms relaxed from where r²SCAN+rVV10 left them after a search in PBEsol, and corrected for its size, with r²SCAN+rVV10's changes of energy in a larger supercell of 128 atoms at four k-points", "program": "Our DFT code, after the semilocal runs in VASP 6.6.1, with our own scripts for the search, the relaxations and the size correction", "known_error": "As it's run here, against 18 measured levels of s and p elements on a site (13 in Si or Ge), this method was 0.08 eV off on average, or 9% of the gap (36% at worst), and mostly too high, where guessing mid-gap is 32% off. That passed our mark. The tests of the method as it's run here weren't blind: the calculation, and our rules for which values count, were refined after results on those cases had been seen, though nothing was fitted to them."}, "values": {"host_band_gap_eV": 1.76, "stable_charges": [0], "transition_levels": []}}, "DD-RSH-CAM": {"method": {"name": "DD-RSH-CAM supercell at one k-point, with the atoms relaxed from where r²SCAN+rVV10 left them after a search in PBEsol, and corrected for its size, with r²SCAN+rVV10's changes of energy in a larger supercell of 128 atoms at four k-points", "program": "Our DFT code, after the semilocal runs in VASP 6.6.1, with our own scripts for the search, the relaxations and the size correction", "known_error": "As it's run here, against 16 measured levels of s and p elements on a site (13 in Si or Ge), this method was 0.10 eV off on average, or 10% of the gap (42% at worst), and mostly too high, where guessing mid-gap is 31% off. That passed our mark. It gave no value for 2 more. The tests of the method as it's run here weren't blind: the calculation, and our rules for which values count, were refined after results on those cases had been seen, though nothing was fitted to them."}, "values": {"host_band_gap_eV": 1.79, "stable_charges": [0], "transition_levels": []}}}, "agreement": "The functionals r²SCAN+rVV10, HSE06 and DD-RSH-CAM agree that this defect stays neutral, with no donor or acceptor level. These results aren't independent: the hybrids start from r²SCAN+rVV10's structures and spins, or from each other's, and try no other charge, and r²SCAN+rVV10 takes HSE06's band edges.", "formation_energy_from_the_elements_in_mid_gap": {"about": "The guest comes from its element at 0 K, and any atom that it replaces returns to its own, so no compound limits their chemical potentials. The Fermi level is in the middle of HSE06's gap, and each method has its own lowest charge there. The elements have r²SCAN's structures and magnetic orders in each method, but for weak moments and moves worth under 0.05 eV, and any change that r²SCAN found in a larger supercell is added in each. Unless it's noted otherwise, the r²SCAN and rev-vdW-DF2 values are VASP's, shifted by our DFT code's difference from it on single points in r²SCAN. The HSE06 value comes from the same code and supercells as its levels, with no dispersion forces. The rev-vdW-DF2 value comes from single points in VASP on r²SCAN's structures and spins, at each charge within 0.5 eV of the lowest in r²SCAN. HSE06's and rev-vdW-DF2's formation energies haven't been checked against measurements.", "r²SCAN+rVV10": {"program": "VASP, shifted towards our DFT code", "charge": 0, "energy_eV": 0.13}, "HSE06": {"program": "our DFT code", "charge": 0, "energy_eV": 0.21, "by_charge_with_fermi_level_at_valence_band_top_eV": {"0": 0.21}}, "rev-vdW-DF2": {"program": "VASP, shifted towards our DFT code", "charge": 0, "energy_eV": 0.35}, "agreement": {"on_the_sign": "they agree", "spread_eV": 0.22, "spread_as_percent_of_the_mean_size": 96}}, "explaining_quantities": {"about": "These are for the first supercell, and the charges that came out stable, except those whose energy is only an estimate. Each functional relaxes from the last one's structure, and stops once it's predicted to gain under 8 meV more (16 in r²SCAN, after its first step), so distances may be a few hundredths of an Å off its own minimum, or still the last one's. One k-point can split bonds that should be equal, by as much as 6% for a soft centre in a narrow gap, and so a splitting of that size doesn't show a real distortion. A guest's move off its site may be false too. Orbitals are Kohn–Sham ones at the supercell's one k-point, which misses the band edges, and count from that functional's own valence-band top with no correction for the cell's charge, so they aren't transition levels. The nearest atoms needn't all be bonded.", "host_band_edges_on_r²SCAN+rVV10's_structure_with_the_mean_potentials_aligned": {"r²SCAN+rVV10": {"valence_band_top_eV": 0.0, "conduction_band_bottom_eV": 1.42}, "HSE06": {"valence_band_top_eV": -0.26, "conduction_band_bottom_eV": 1.49}}, "host_static_permittivity_in_r²SCAN_principal_values": [11.5, 11.5, 11.5], "r²SCAN+rVV10": {"moments_and_shares": "within VASP's atomic spheres", "nearest_atoms_of_the_replaced_atom_Å": {"Sb": [2.67, 2.67, 2.67, 2.67]}, "by_charge": {"0": {"no_atom_moved_in_this_functional": true, "nearest_atoms_Å": {"Sb": [2.78, 2.78, 2.78, 2.78]}, "guest_off_its_site_Å": 0.05, "largest_move_of_a_host_atom_Å": 0.15, "the_cell's_moment_μB": 0, "highest_filled_orbital": {"eV": -0.07, "percent_on_the_guest": 2}, "lowest_empty_orbital": {"eV": 1.74, "percent_on_the_guest": 4}}}}, "HSE06": {"moments_and_shares": "Hirshfeld's and Voronoi's, in our DFT code", "nearest_atoms_of_the_replaced_atom_Å": {"Sb": [2.67, 2.67, 2.67, 2.67]}, "by_charge": {"0": {"no_atom_moved_in_this_functional": true, "nearest_atoms_Å": {"Sb": [2.78, 2.78, 2.78, 2.78]}, "guest_off_its_site_Å": 0.05, "largest_move_of_a_host_atom_Å": 0.15, "the_cell's_moment_μB": 0, "highest_filled_orbital": {"eV": -0.12, "percent_on_the_guest": 2}, "lowest_empty_orbital": {"eV": 2.09, "percent_on_the_guest": 2}}}}, "DD-RSH-CAM": {"moments_and_shares": "Hirshfeld's and Voronoi's, in our DFT code", "nearest_atoms_of_the_replaced_atom_Å": {"Sb": [2.67, 2.67, 2.67, 2.67]}, "by_charge": {"0": {"no_atom_moved_in_this_functional": true, "nearest_atoms_Å": {"Sb": [2.78, 2.78, 2.78, 2.78]}, "guest_off_its_site_Å": 0.05, "largest_move_of_a_host_atom_Å": 0.15, "the_cell's_moment_μB": 0, "highest_filled_orbital": {"eV": -0.12, "percent_on_the_guest": 2}, "lowest_empty_orbital": {"eV": 2.12, "percent_on_the_guest": 1}}}}}, "structure": {"host": {"relaxed_in": "r²SCAN+rVV10", "relaxed_by": "our DFT code", "cell": {"a": 6.158}, "sites": [["Al", "4a", 0, 0, 0], ["Sb", "4c", 0.25, 0.25, 0.25]], "starting_structure": "a measured one from the Crystallography Open Database"}, "defect_in_r²SCAN+rVV10": {"supercell_vectors_Å": [[9.237, 0.0, -9.237], [0.0, 9.237, -9.237], [9.237, 9.237, 0.0]], "the_16_nearest_atoms_from_the_guest_by_charge_Å": {"0": [["Sb", 1.62, 1.57, 1.62], ["Sb", -1.63, 1.56, -1.63], ["Sb", -1.6, -1.64, 1.58], ["Sb", 1.58, -1.64, -1.6], ["Al", -0.01, 3.05, 3.09], ["Al", 3.09, 3.05, -0.01], ["Al", -0.01, 3.05, -3.1], ["Al", -3.1, 3.05, -0.01], ["Al", 3.08, -0.05, -3.1], ["Al", -3.1, -0.05, 3.08], ["Al", 3.09, -0.06, 3.09], ["Al", -3.1, -0.06, -3.1], ["Al", 3.08, -3.14, 0.0], ["Al", 0.0, -3.14, 3.08], ["Al", -3.09, -3.14, -0.01], ["Al", -0.01, -3.14, -3.09]]}}}, "notes": {"on all the methods": ["Charges from +2 to −2 were calculated, in a supercell of 54 atoms whose images lie 13.1 Å apart. There, at one mean-value k-point, away from Γ, VASP relaxed 18 defect structures with PBEsol, and then, with r²SCAN+rVV10, the best at each charge that the defect held. A relaxation stops, often at its first step in the second functional, once it is predicted to gain under 4 meV more in the first or 8 meV in the second (16 after its first step), and that gain is counted. One that runs out of steps may have up to 50 meV left. The size correction (after Kumagai and Oba) uses a static permittivity of 11.5. Of the structures in PBEsol, 4 began from random distortions, at a charge of 0. Where PBEsol left other forms near the best there, the lowest few were relaxed in r²SCAN+rVV10 too. That stage found no clearly lower state that is counted.", "At a charge of 0, it has 4 Sb at 2.78 Å, where Al had 4 Sb at 2.67 Å.", "An electron that might trap itself beside it wasn't sought.", "Only the nearest neighbours are listed, so longer bonds may be left out.", "Every value leaves out spin–orbit coupling, which in r²SCAN+rVV10 narrows the host's gap by 0.21 eV (14%).", "The host was relaxed with its symmetry kept. On a coarser k-mesh that both codes took, VASP's gap with the supercell's PAW files differs from our DFT code's in HSE06 by +0.052 eV (+3.0%), and in DD-RSH-CAM by +0.204 eV (+11.4%). The conduction-band bottom is set by our DFT code's gap, so depths below it from VASP's cells would change by as much against VASP's own.", "DD-RSH-CAM's share of exact exchange comes from the electronic permittivity in r²SCAN, and wasn't made self-consistent. Fitted to the screening in the random-phase approximation on r²SCAN's bands, its inverse range is 1.14 Å⁻¹.", "The search can still miss a lower structure. In 91 settled defects of a random sample, twelve further random starting structures at each charge that they held lowered the least energy at some Fermi level by over 0.1 eV in 11, in r²SCAN's first supercell. The median of those falls was 0.4 eV (17% of the gap), and the largest 1.9 eV. Counting unstable charges too, 27 of 424 states fell by over 0.1 eV. This record's values include no such further random structures.", "To scale any error here, 0.1 eV is 5.7% of this crystal's gap in HSE06. The tests and other runs of ours that the methods' notes cite mostly used earlier builds of the programs."], "on r²SCAN+rVV10": ["Aligned by the mean electrostatic potential, HSE06's valence-band top lies 0.26 eV below r²SCAN+rVV10's, and its conduction-band bottom 0.07 eV above r²SCAN+rVV10's, whose gap is 1.42 eV with the supercell's settings. Unless it is said below, a deep level stays put while those edges move, so its depth changes by that edge's shift.", "With r²SCAN+rVV10, VASP also relaxed the states that are stable or nearly so in a larger supercell, of 128 atoms whose images lie 17.4 Å apart, and corrected them likewise. That changed their energies by −0.02 eV at 0. In that cell they and the perfect crystal were last relaxed with four k-points in place of one, which by itself changed their energies by up to 0.01 eV. The results include those changes, while the structures are the first cell's. Any other charge takes the change of the nearest one that was repeated. Counting from the valence-band top, the first cell alone gave no level in the gap.", "The defect is neutral at every Fermi level, with no level in the gap.", "The chemical potentials rest on energies at 0 K in r²SCAN+rVV10, by our DFT code, of the elements, the host and any competing phases, each relaxed within its symmetry and searched for lower magnetic states in small cells. Those phases were picked from lists of known and predicted crystals by earlier calculations and learned potentials' estimates, so one may have been missed. Unmeasured cells that seem to be only the host with a little of the guest weren't counted.", "The formation energy depends only on the difference between the two chemical potentials, and other pairs may give the same."], "on HSE06": ["Our DFT code then relaxed the perfect cell and one of the defect's structures in HSE06, on the same lattice but without dispersion forces. The perfect cell's atoms hardly moved. The valence-band top is the perfect cell's highest level, moved by HSE06's step from its k-point to the true top, and the gap of 1.8 eV is HSE06's by our DFT code.", "At each structure's end our DFT code searched for a lower electronic state, with the net spin free. The atoms were held in that search, so it can miss a state that is lower only once they have moved. For the states that count it found none more than 0.03 eV lower.", "With r²SCAN+rVV10, VASP also relaxed the states that are stable or nearly so in a larger supercell, of 128 atoms whose images lie 17.4 Å apart, and corrected them likewise. That changed their energies by −0.02 eV at 0. In that cell they and the perfect crystal were last relaxed with four k-points in place of one, which by itself changed their energies by up to 0.01 eV. HSE06 wasn't run in that cell, and its energies at those charges are given the same changes. Any other charge takes the change of the nearest one that was repeated.", "The defect is neutral at every Fermi level, with no level found in the gap. No positive state was found to be stable in the gap. No negative state was found to be stable in the gap.", "Counting from the valence-band top, the study from r²SCAN+rVV10's energies, in the same gap, has no level in the gap.", "The defect's own relaxation in HSE06 gained 0.00 eV at 0."], "on DD-RSH-CAM": ["Our DFT code then relaxed the perfect cell and one of the defect's structures in DD-RSH-CAM, on the same lattice but without dispersion forces. The perfect cell's atoms hardly moved. The valence-band top is the perfect cell's highest level, moved by DD-RSH-CAM's step from its k-point to the true top, and the gap of 1.8 eV is DD-RSH-CAM's by our DFT code. DD-RSH-CAM's share of exact exchange falls from 100% at short range to 10% at long range, which is the inverse of the crystal's electronic permittivity, and is half way between at 0.4 Å.", "At each structure's end our DFT code searched for a lower electronic state, with the net spin free. The atoms were held in that search, so it can miss a state that is lower only once they have moved. For the states that count it found none more than 0.03 eV lower.", "With r²SCAN+rVV10, VASP also relaxed the states that are stable or nearly so in a larger supercell, of 128 atoms whose images lie 17.4 Å apart, and corrected them likewise. That changed their energies by −0.02 eV at 0. In that cell they and the perfect crystal were last relaxed with four k-points in place of one, which by itself changed their energies by up to 0.01 eV. DD-RSH-CAM wasn't run in that cell, and its energies at those charges are given the same changes. Any other charge takes the change of the nearest one that was repeated.", "The defect is neutral at every Fermi level, with no level found in the gap. No positive state was found to be stable in the gap. No negative state was found to be stable in the gap.", "Counting from the valence-band top, the study from r²SCAN+rVV10's energies, in HSE06's gap of 1.8 eV, has no level in the gap.", "The defect's own relaxation in DD-RSH-CAM gained 0.00 eV at 0."]}, "run_times": ["HSE06 single point, with a search for lower states, in our DFT code (54 atoms): 125 s on 8 vCPUs (AMD EPYC).", "HSE06 relaxation, with a search for lower states, in our DFT code (54 atoms): 87 s on 8 vCPUs (AMD EPYC).", "HSE06 band edges of the host in our DFT code (2 atoms): 5 s on 16 vCPUs (AMD EPYC).", "HSE06 relaxation, with a search for lower states, in our DFT code (54 atoms): 11 s on one H200.", "DD-RSH-CAM single point, with a search for lower states, in our DFT code (54 atoms): 146 s on 8 vCPUs (AMD EPYC).", "DD-RSH-CAM relaxation, with a search for lower states, in our DFT code (54 atoms): 109 s on 8 vCPUs (AMD EPYC).", "DD-RSH-CAM band edges of the host in our DFT code (2 atoms): 6 s on 16 vCPUs (AMD EPYC).", "DD-RSH-CAM relaxation, with a search for lower states, in our DFT code (54 atoms): 28 s on one H200.", "HSE06 single point of a reference in our DFT code, 2 runs (1 atoms): 11 to 15 s each on 8 vCPUs (AMD EPYC).", "r²SCAN+rVV10 single point, with a search for lower states, in our DFT code, 2 runs (54 atoms): 52 to 103 s each on 8 vCPUs (Intel Xeon).", "r²SCAN+rVV10 single point of a reference in our DFT code, 2 runs (1 atoms): 3 to 4 s each on 8 vCPUs (AMD EPYC)."]}